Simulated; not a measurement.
{"material": "amorphous C₄₂B₃₃H₂₅ at 2.004 g/cm³", "nominal_atomic_percent": {"B": 33.0, "C": 42.0, "H": 25.0}, "how_its_cells_were_made": "Learned potentials (NEPs) cooled 6 melts of about 121 atoms (starting temperature 3400 to 4000 K) at 7.5 to 560 K/ps, at the stated density. Of several coolings of each, the amorphous one of lowest energy was annealed by the learned potential PET-MAD. The amorphous ones were 6 from NEP89. VASP, in r²SCAN+rVV10 without spin, then relaxed each glass's atoms at 0 K. Springs hindered gas molecules from forming while it was hot. The density is an input. So fast a quench leaves far more dangling bonds than a real film has, and the composition may really crystallise or unmix.", "cell": "Number 6 of 6. One cell's values scatter about the glass's.", "atoms_in_the_cell": {"B": 40, "C": 50, "H": 30}, "structure": {"method": "A learned potential's quench, last relaxed in r²SCAN+rVV10 by our DFT code.", "cubic_cell_side_angstrom": 9.586, "positions_angstrom": {"B": [[9.45, 5.52, 1.75], [2.92, 7.83, 0.38], [5.85, 4.43, 4.44], [0.19, 7.23, 9.15], [2.69, 7.2, 8.08], [6.41, 6.9, 2.0], [2.01, 4.79, 6.7], [5.04, 1.92, 3.04], [6.99, 1.87, 1.39], [8.43, 5.03, 3.95], [4.89, 2.87, 6.4], [6.02, 5.8, 3.27], [4.85, 0.27, 0.95], [9.2, 5.77, 7.03], [6.47, 0.58, 5.63], [8.38, 8.46, 7.45], [0.08, 0.49, 8.39], [1.42, 4.98, 3.7], [6.77, 9.5, 2.9], [8.86, 7.78, 2.12], [2.08, 0.25, 7.33], [3.06, 3.09, 8.62], [8.62, 1.15, 4.11], [2.6, 2.97, 4.04], [2.47, 0.68, 0.16], [7.22, 3.38, 2.27], [3.35, 4.28, 5.4], [4.5, 9.56, 7.78], [2.29, 6.71, 1.98], [1.2, 2.36, 0.81], [6.92, 5.12, 1.8], [0.36, 0.06, 3.78], [7.04, 2.85, 4.82], [3.7, 5.1, 0.64], [4.85, 8.13, 6.57], [3.5, 2.76, 1.58], [5.59, 4.24, 2.52], [1.02, 1.0, 5.16], [4.94, 7.1, 2.97], [2.23, 1.08, 2.67]], "C": [[4.52, 8.15, 4.02], [2.34, 3.3, 6.37], [8.33, 4.66, 2.4], [0.18, 3.31, 4.95], [5.97, 9.12, 6.74], [0.78, 5.58, 6.02], [8.73, 7.0, 7.89], [0.84, 1.95, 2.28], [3.39, 2.05, 3.04], [5.29, 0.63, 9.03], [5.04, 6.96, 8.04], [1.01, 9.44, 6.23], [6.26, 2.12, 6.02], [8.61, 2.6, 4.75], [5.05, 7.26, 1.38], [2.66, 2.26, 0.32], [0.23, 4.8, 4.74], [5.79, 0.92, 2.09], [4.05, 7.99, 8.03], [2.44, 9.25, 2.11], [1.6, 7.92, 8.92], [2.84, 4.51, 4.01], [8.86, 1.51, 9.19], [4.48, 3.96, 1.41], [3.69, 6.6, 1.1], [7.01, 9.13, 7.8], [9.08, 6.79, 0.87], [2.85, 4.63, 8.95], [7.35, 0.13, 4.39], [7.06, 5.49, 4.5], [3.51, 2.49, 7.19], [3.37, 9.25, 0.97], [3.0, 5.64, 7.72], [4.84, 4.3, 5.65], [7.36, 8.24, 2.11], [9.27, 0.0, 6.94], [1.77, 8.09, 2.44], [0.44, 8.2, 3.18], [6.74, 0.38, 8.86], [9.56, 2.78, 9.46], [1.36, 5.48, 2.22], [5.33, 4.93, 6.87], [1.5, 2.55, 5.19], [1.48, 9.55, 8.82], [9.24, 1.17, 2.61], [3.97, 7.72, 5.35], [3.4, 0.93, 7.0], [4.49, 5.7, 7.63], [6.12, 3.06, 3.53], [7.59, 1.23, 0.09]], "H": [[4.01, 9.02, 3.62], [6.82, 2.12, 6.98], [3.55, 0.77, 5.91], [7.24, 8.5, 1.04], [0.82, 2.88, 2.86], [5.05, 3.64, 0.51], [8.65, 0.81, 6.53], [8.06, 6.61, 0.55], [6.76, 5.17, 0.61], [7.01, 6.13, 5.38], [3.57, 4.85, 3.3], [1.2, 6.55, 5.72], [8.99, 0.43, 1.85], [1.63, 0.46, 4.02], [8.91, 3.51, 0.35], [2.94, 8.08, 5.46], [0.37, 3.18, 8.52], [3.87, 6.63, 5.38], [5.12, 1.72, 9.03], [8.55, 4.78, 7.23], [6.09, 7.07, 8.28], [6.4, 5.03, 7.02], [5.21, 8.15, 0.78], [0.37, 7.43, 3.97], [7.72, 8.71, 4.64], [5.55, 8.5, 4.22], [1.81, 4.59, 1.76], [7.83, 6.62, 8.38], [1.14, 8.45, 5.8], [1.8, 4.71, 9.28]]}}, "density": {"method": "It's an input.", "g_per_cm3": 2.0}, "pressure": {"method": "The static pressure at that density, in r²SCAN+rVV10 by our DFT code.", "known_error": "It was within 1.5 GPa of VASP's in 19 films. It depends on the quench, and isn't a prediction of a deposited film's stress.", "gpa": 1.1}, "thermal_conductivity": {"method": "Calculated by the harmonic theory of Allen and Feldman, in r²SCAN+rVV10 without spin, by our plane-wave PAW DFT code. That relaxed the cell's atoms again at its volume, to 0.003 eV/Å, and found its force constants by perturbation theory, at 500 eV and the k-point (¼, ¼, ¼). They were interpolated to 4×4×4 wavevectors. The long-ranged forces of the Born charges are left out in this cell, where the filled and empty levels at that k-point, which may be a defect's, lie within 0.5 eV, and the levels there are smeared by 0.05 eV. A mode's diffusivity sums its couplings to the others by the heat flux, and we gave that sum's delta function a Gaussian's standard deviation of 2.4 meV, which is four spacings of the lower half of the modes. The modes have Bose–Einstein statistics, and the structure is frozen at every temperature. Anharmonicity, the long free paths of sound waves, any electrons' heat and a film's interfaces are left out.", "known_error": "It failed its check, and can read far too low. For 17 films of silicon nitride, silicon and carbon at room temperature, it gave a median 0.7 of the measured value, and 0.4 to 1.0 for eight in ten. It told them apart no better than one constant does. Hydrogenated silicon came out at a third of the measured value, and a bulk diamond-like carbon at under a tenth. Three carbon films read 0.8 to 1.5 at room temperature, and 0.4 to 0.9 at 100 K.", "cautions": ["Some of these results are doubtful; see the notes after them."], "at_300_k_w_per_m_k": 1.31, "along_x_y_and_z_at_300_k_w_per_m_k": [1.51, 1.29, 1.13], "by_temperature_w_per_m_k": {"100 K": 0.391, "150 K": 0.671, "200 K": 0.926, "250 K": 1.14, "300 K": 1.31, "400 K": 1.56, "500 K": 1.71, "600 K": 1.81}, "notes_on_the_results": {"cautions": ["In this cell, halving or doubling the Gaussian changes the value at 100 K by 20%."]}}, "run_times": ["r²SCAN+rVV10 relaxation, perturbation theory and Allen–Feldman sums in our DFT code (120 atoms): 412 s on 16 vCPUs (AMD EPYC)."]}